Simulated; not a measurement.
{"formula": "NiAuI4", "space_group": "C2/m", "property": "band gap", "method": {"name": "HSE06, without phonons or spin–orbit coupling", "program": "dft", "known_error": "In our tests on 44 magnetic insulators of 3d metals, HSE06 missed the measured gap, mostly an edge of absorption, by 0.7 eV on average, and was usually too wide."}, "notes": ["Those differ slightly, which adds to the error of any difference between the runs, and can by itself fail a check.", "Whether the gap is direct is judged in the zone of the magnetic cell, which is twice as large as the crystal's primitive cell and folds its bands.", "Spin–orbit coupling, which is left out, may narrow or close this gap.", "In our tests on 207 iodides, it took 0.2 eV off the gap in the median, and up to 0.5.", "HSE06 can hold up moments and open a false gap in a compound that is really a metal, as many with one d electron or a mixed valence are.", "HSE06 with spin–orbit coupling isn't set up here for magnets.", "The remaining notes are on the crystal's structure and ground state.", "r²SCAN+U+rVV10 can choose the wrong magnetic order, or give one to a crystal that really has none."], "caution": "The crystal's structure or ground state is in some doubt; see the notes after the results.", "values": {"band_gap_eV": 0.42, "gap_type": "indirect", "least_direct_gap_eV": 0.9, "band_gap_with_spin_orbit_eV": null, "sizes_of_the_largest_moments_within_atomic_spheres_μB": {"Ni": 1.56, "Au": 0.29, "I": 0.25}}, "structure": {"cell": {"a": 14.538, "b": 3.966, "c": 7.443, "beta": 116.29}, "sites": [["Ni", "2a", 0, 0, 0], ["Au", "2d", 0, 0.5, 0.5], ["I", "4i", 0.1135, 0, 0.432], ["I", "4i", 0.3715, 0, 0.0026]], "relaxed_in": "r²SCAN+U+rVV10 (U = 2.4 eV on Ni)", "starting_structure": "a calculated one from the Alexandria database"}, "ground_state": {"method": "r²SCAN+U+rVV10", "program": "dft", "energy_above_hull_meV_per_atom": 67, "band_gap_eV": 0.0, "band_gap_with_spin_orbit_eV": 0.0, "magnetic_order": "antiferromagnetic"}, "notes_on_the_results": {"notes": ["The remaining notes are on the crystal's structure and ground state.", "The crystal's relaxation moved far from the starting structure.", "The crystal comes out as a metal with its U, which suits insulators: a U favours moments, and an order of charges or orbitals that would open a gap can be missed.", "Spin–orbit coupling takes the ground state's density of states at the Fermi level from 0.22 to 0.29 per eV per atom. The coupling's change in the states at the Fermi level is only rough, above all near a band's edge, since its tetrahedra aren't corrected for the bands' curvature. Both figures are averages over about 0.1 eV, which in a semimetal can be far above the density at the Fermi level itself."]}, "run_times": {"this_property": ["HSE06 single point with band energies, 4 runs (12 atoms, 40 k-points, spin-polarised): from 76 s (bands at 9 k-points) to 4.7 min (bands at 15 k-points) on 32 vCPUs (Intel Xeon), summing to 12 min.", "PBEsol+U single point (12 atoms, 6 k-points, spin-polarised): 10 s on 4 vCPUs (Intel Xeon).", "PBEsol+U single point (12 atoms, 6 k-points, spin-polarised): 7 s on 16 vCPUs (Intel Xeon).", "PBEsol+U search for the lowest filling of the orbitals (12 atoms, 6 k-points, spin-polarised, light settings): 46 s on 4 vCPUs (Intel Xeon).", "HSE06 single point with band energies (12 atoms, 40 k-points, bands at 9 k-points, spin-polarised): 16 min on 32 vCPUs (Intel Xeon).", "Together these used 15 vCPU-hours."]}}